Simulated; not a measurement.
{"formula": "Ba6TeSe2S3", "space_group": "C2/m", "property": "Seebeck coefficient against doping and temperature", "of": {"carriers": "electrons"}, "method": {"name": "Boltzmann equation at a constant relaxation time, on r²SCAN's bands with spin–orbit coupling and without rVV10", "program": "The DFT code and BoltzTraP2 26.3.1", "known_error": "In our only tests with gaps over 1 eV in r²SCAN, on three oxides and TiCoSb, whose gaps reach 2.2 eV, it fell short of all 14 measured coefficients, typically by a third. Our checks add no k-points between the lines that a note describes, so a value can occasionally be off by several times what they show, above all where many bands cross near an edge, as in a supercell."}, "notes": ["Each mass is that of one parabolic band with as many electrons and the same conductivity or Seebeck coefficient.", "The values without an axis are for grains of all orientations side by side. In so low a symmetry the axes are the conductivity's principal ones, which are found anew at each doping and temperature.", "While one sign of carrier conducts, the coefficient depends on how the relaxation time changes with energy, and not on its length. The second set of values has scattering in proportion to the density of states, which in doped crystals missed measurements by more, nearly always falling short, and sometimes had the wrong sign.", "The highest power factor is sought among the dopings of 10¹⁷ to 10²¹ per cm³ that give the coefficient the carriers' own sign, and leave the Fermi level within 0.5 eV of the gap.", "Doping only moves the Fermi level in the static crystal's bands, which is crude at 10²¹ per cm³. Phonon drag and polarons are left out, and whether the crystal can be so doped or so heated isn't calculated.", "The remaining notes are on the crystal's structure and ground state.", "The gap in r²SCAN+rVV10 is typically 20 to 30% too narrow, by our tests.", "With spin–orbit coupling a gap in r²SCAN+rVV10 is usually too narrow, so it needn't be nearer the real one than the gap without."], "structure": {"cell": {"a": 20.253, "b": 4.64, "c": 9.302, "beta": 103.38}, "sites": [["Ba", "4i", 0.1656, 0, 0.5872], ["Ba", "4i", 0.1725, 0, 0.0817], ["Ba", "4i", 0.4982, 0, 0.266], ["Te", "2a", 0, 0, 0], ["Se", "4i", 0.3328, 0, 0.6653], ["S", "2c", 0, 0, 0.5], ["S", "4i", 0.3337, 0, 0.1686]], "relaxed_in": "r²SCAN+rVV10", "starting_structure": "a calculated one from the Alexandria database"}, "values": {"net_doping_per_cm3": [1e+18, 1e+19, 1e+20, 1e+21], "seebeck_coefficient_microvolt_per_K": {"300 K": [-499, -304, -128, -31], "600 K": [-589, -392, -202, -62], "900 K": [-641, -443, -250, -89]}, "seebeck_coefficient_with_scattering_by_density_of_states_microvolt_per_K": {"300 K": [-454, -260, -94, -17], "600 K": [-543, -346, -161, -37], "900 K": [-594, -397, -205, -57]}, "seebeck_coefficient_by_axis_microvolt_per_K": {"best conducting": {"300 K": [null, null, -128, -32], "600 K": [-590, -392, -203, -64], "900 K": [-643, -445, -251, -91]}, "second": {"300 K": [null, null, -128, -32], "600 K": [-590, -392, -202, -62], "900 K": [-642, -444, -251, -89]}, "third": {"300 K": [-500, -304, -128, -28], "600 K": [-589, -392, -201, -59], "900 K": [-639, -441, -247, -88]}}, "conductivity_over_relaxation_time_1e18_per_ohm_m_s": {"300 K": [null, null, 6.4, 57], "600 K": [0.064, 0.64, 6.3, 57], "900 K": [0.062, 0.62, 6.1, 56]}, "conductivity_over_relaxation_time_by_axis_1e18_per_ohm_m_s": {"best conducting": {"300 K": [null, null, 6.5, 60], "600 K": [0.065, 0.65, 6.4, 59], "900 K": [0.063, 0.63, 6.3, 59]}, "second": {"300 K": [null, null, 6.4, 59], "600 K": [0.064, 0.64, 6.3, 59], "900 K": [0.062, 0.62, 6.2, 58]}, "third": {"300 K": [0.064, 0.64, 6.3, 51], "600 K": [0.063, 0.63, 6.2, 52], "900 K": [0.061, 0.6, 6.0, 52]}}, "undoped_seebeck_coefficient_microvolt_per_K": {"900 K": -613}, "undoped_seebeck_coefficient_with_scattering_by_density_of_states_microvolt_per_K": {"900 K": -629}, "undoped_seebeck_coefficient_by_axis_microvolt_per_K": {"best conducting": {"900 K": -274}, "second": {"900 K": -668}, "third": {"900 K": -1086}}, "undoped_conductivity_over_relaxation_time_1e18_per_ohm_m_s": {"900 K": 4.6e-05}, "undoped_conductivity_over_relaxation_time_by_axis_1e18_per_ohm_m_s": {"best conducting": {"900 K": 5.7e-05}, "second": {"900 K": 4.5e-05}, "third": {"900 K": 3.6e-05}}, "undoped_carriers_of_each_sign_per_cm3": {"900 K": 550000000000000.0}, "fermi_level_above_the_conduction_band_bottom_eV": {"300 K": [-0.08, -0.02, 0.07, 0.33], "600 K": [-0.22, -0.1, 0.04, 0.32], "900 K": [-0.39, -0.21, -0.01, 0.31]}, "conductivity_mass_in_electron_masses": {"300 K": [null, null, 0.44, 0.5], "600 K": [0.44, 0.44, 0.45, 0.5], "900 K": [0.45, 0.46, 0.46, 0.5]}, "seebeck_mass_in_electron_masses": {"300 K": [1.0, 1.0, 1.1, 1.0], "600 K": [1.1, 1.1, 1.1, 1.1], "900 K": [1.0, 1.0, 1.0, 1.1]}, "highest_power_factor_over_relaxation_time_1e10_W_per_m_K2_s": {"300 K": null, "600 K": 29, "900 K": 50}, "doping_at_that_power_factor_per_cm3": {"300 K": null, "600 K": 2e+20, "900 K": 4e+20}, "seebeck_coefficient_at_that_power_factor_microvolt_per_K": {"300 K": null, "600 K": -138, "900 K": -142}, "gap_of_these_bands_eV": 1.95}, "ground_state": {"method": "r²SCAN+rVV10", "program": "dft", "energy_above_hull_meV_per_atom": 21, "magnetic_order": "none"}, "notes_on_the_results": {"notes": ["The bands have a gap of 1.95 eV, against a gap of 2.09 eV without spin–orbit coupling.", "Within 0.3 eV of their bottom, the conduction bands have minima at the zone-boundary point k = (1, 0, 0) (one valley) and at the zone-boundary point k = (0.5, 0.5, 0) (2 valleys). Here k is in the reciprocal axes of the conventional cell. Valleys with a barrier of under 15 meV between them count as one. Where two bands cross, the interpolation can make the crossing look like a valley.", "The sums count the calculated bands' states within 1.2 eV of the band edges, with BoltzTraP2's limit on the Fermi function's argument (fd._FD_XMAX) set to 60. For the second set, our script finds the mean squared velocity at each energy in bins of 0.005 meV, on up to eight randomly shifted k-meshes.", "BoltzTraP2 interpolated the bands from 1,409 k-points that symmetry leaves distinct, and misses further points near the edges by about 1 meV. The crystal's lattice planes lie up to 9.9 Å apart, so each k-point near a band edge was put on a line of 16 across the zone, at right angles to those planes. As a check, the sums were repeated with lines of half as many, and with a Fourier series that is smoother from one line to the next, each time with other random shifts. That changes the given tables of Seebeck coefficients and conductivities by 5% or less, with a coefficient's size taken as at least 86 μV/K and at most 500. Any that it changes by over 5%, or doesn't give, is null, as is an axis's coefficient wherever its conductivity is. So is any mass or power factor that rests on one, or itself changes by over 10%, or whose best doping isn't settled.", "The undoped values hang on the gap, and the coefficient above all on the assumption that electrons and holes have the same relaxation time. At 900 K they hold only for a perfect crystal, since a real one's defects can outnumber so few carriers. At 300 and 600 K so few carriers cross the gap that they aren't given."]}, "run_times": {"this_property": ["r²SCAN single point, 2 runs (12 atoms): 10 s (24 k-points) and 32 s (96 k-points) on 4 vCPUs (AMD EPYC).", "r²SCAN single point with band energies, 2 runs (12 atoms, 24 k-points): 9 s (bands at 74 k-points) and 9 s (bands at 44 k-points) on 16 vCPUs (AMD EPYC).", "r²SCAN single point with band energies (12 atoms, 24 k-points, bands at 11 k-points): 17 s on 4 vCPUs (AMD EPYC).", "r²SCAN+SOC single point with band energies, 4 runs (12 atoms, 24 k-points): from 21 s (bands at 8 k-points) to 2.4 min (bands at 256 k-points) on 16 vCPUs (Intel Xeon), summing to 5.4 min.", "r²SCAN+SOC single point with band energies, 5 runs (12 atoms, 24 k-points): from 3.7 min (bands at 201 k-points) to 10 min (bands at 200 k-points) on 16 vCPUs (Intel Xeon), summing to 37 min.", "BoltzTraP2, band interpolation and Boltzmann transport, 3 runs (12 atoms, 12 bands): from 32 s to 49 s (both of those: 1,409 irreducible k-points) on 4 vCPUs (AMD EPYC), summing to 1.9 min.", "BoltzTraP2, band interpolation and search for valleys (12 atoms, 12 bands, 414 irreducible k-points): 9 s on 4 vCPUs (Intel Xeon).", "Together these used 12 vCPU-hours."]}}